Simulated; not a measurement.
{"formula": "Ni2RhCu3", "space_group": "P2_1/m", "property": "magnetic ground state among collinear orders", "method": {"name": "r²SCAN", "program": "dft", "known_error": "On metals of V to Ni other than oxides and halides in our tests, it told rightly whether a magnet has a net moment or is an antiferromagnet in 82 of 96, made strong magnets' net moments 14% too large on average, and gave moments to 13 of 22 that have no magnetic order. Its competing phases and elements may have used any of our builds. Put on one zero, their energies agreed within 0.13 meV per atom in nine of ten, but about one magnetic run in fifty ended in another state."}, "notes": ["The moments are spins alone, and a site's is that within a sphere whose radius is about 0.4 of its atom's shortest bond.", "A label such as Ni1 counts that element's sites, in the structure's order.", "Moments that are too large can reverse the polarisation's sign, as they do in iron.", "In our tests r²SCAN made most magnetic metals' net moments too large, a few by over half. A weak moment can be several times too large, and even a large one may not be real."], "caution": "Some of these results are doubtful; see the notes after them.", "structure": {"cell": {"a": 6.032, "b": 2.537, "c": 9.349, "beta": 100.8}, "sites": [["Ni", "2e", 0.033, 0.25, 0.1183], ["Ni", "2e", 0.6408, 0.25, 0.4423], ["Rh", "2e", 0.2729, 0.25, 0.7812], ["Cu", "2e", 0.0446, 0.25, 0.3943], ["Cu", "2e", 0.6584, 0.25, 0.9665], ["Cu", "2e", 0.6682, 0.25, 0.7097]], "relaxed_in": "r²SCAN", "starting_structure": "a calculated one from the Alexandria database"}, "values": {"magnetic_order": "ferromagnetic", "kind_of_order_is_decided_in_this_method": true, "net_moment_μB_per_formula_unit": 1.81, "magnetisation_T": 0.3, "site_moments_μB": {"Ni1": 0.65, "Ni2": 0.6, "Rh": 0.64, "Cu2": 0.03}, "spin_polarisation_at_fermi_level_percent": -56, "list_of_orders": [{"order": "parallel spins", "energy_meV_per_magnetic_atom": 0}, {"order": "spins opposed in none of the Ni1–Ni1 pairs at 2.52 Å, none of the Ni2–Ni2 pairs at 2.52 Å, none of the Ni1–Rh pairs at 2.56 Å and all of the Ni1–Ni2 pairs at 4.30 Å", "energy_meV_per_magnetic_atom": 7.5}, {"order": "spins opposed in none of the Ni1–Ni1 pairs at 2.52 Å, all of the Ni2–Ni2 pairs at 2.52 Å, none of the Ni1–Rh pairs at 2.56 Å and all of the Ni1–Ni2 pairs at 4.30 Å (0.3 to 0.7 μB on Ni)", "energy_meV_per_magnetic_atom": 14.7}, {"order": "spins opposed in all of the Ni1–Ni1 pairs at 2.52 Å, none of the Ni2–Ni2 pairs at 2.52 Å, none of the Ni1–Rh pairs at 2.56 Å and none of the Ni1–Ni2 pairs at 4.30 Å", "energy_meV_per_magnetic_atom": 16.4}]}, "ground_state": {"method": "r²SCAN", "program": "dft", "energy_above_hull_meV_per_atom": 94}, "notes_on_the_results": {"notes": ["By their coarse meshes of k-points, the list's energies can be several meV off.", "The polarisation is averaged over about 0.1 eV, and is negative since it favours the minority spin.", "This is the lowest state found from 34 collinear starts. The list's distances and energies, per Ni or Rh atom, are from rougher runs with fewer k-points, on the structure relaxed from parallel spins. With the two compared states relaxed and with the full k-points, the best other state lies 7.6 meV per Ni or Rh atom higher. The list leaves out further states, from +17.1 up.", "The ground state leaves out spin–orbit coupling, which is strong on Rh, and can change or remove the moments, and with them the order and any gap."]}}